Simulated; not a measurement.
{"formula": "SrPdZn2Si", "space_group": "Imm2", "property": "optical response and colour of a metal", "method": {"name": "r²SCAN", "program": "dft", "known_error": "In our tests on 21 metals, its reflectance near 633 nm missed the measured one by 4 percentage points in the median, but by 19 to 28 in copper, TiN and AuAl₂, and in an earlier test by 38 in VN."}, "notes": ["The spectrum is that of independent particles, without local fields or spin–orbit coupling. The free electrons' damping isn't calculated, but taken as 0.1 eV. The transitions between bands are smeared by 0.1 eV, and their lifetimes, which would smooth peaks and dips, are left out.", "A reflectance is a flat surface's at normal incidence, and the colour is that of its mirror reflection in daylight. They and ε are means over polarisations. The film is free-standing and has that mean ε, and the sunlight is AM1.5G. The sphere is far smaller than the wavelength, and a value for a range is a mean over photon energy.", "The lowest plasmon is taken as the first energy at which ε₁ rises through zero with an ε₂ under 2, or under 5 if that zero is sharp. The strongest peak of energy loss can lie far higher. Over 8 eV ε₁ often grazes zero, so the plasmon can be many eV wide, and another zero could have counted. Its energy hasn't been tested against measurement."], "structure": {"cell": {"a": 4.338, "b": 4.39, "c": 10.114}, "sites": [["Sr", "2a", 0, 0, 0], ["Pd", "2b", 0, 0.5, 0.2617], ["Zn", "2a", 0, 0, 0.619], ["Zn", "2b", 0, 0.5, 0.7523], ["Si", "2a", 0, 0, 0.3696]], "relaxed_in": "r²SCAN", "starting_structure": "a calculated one from the Alexandria database"}, "values": {"unscreened_plasma_energy_of_free_electrons_eV": 5.08, "least_unscreened_plasma_energy_over_polarisations_eV": 4.48, "polarisation_of_plasmon_and_onset": "along c", "lowest_plasmon_eV": 12.99, "interband_onset_eV": null, "reflectance_percent": {"450 nm": 56, "550 nm": 60, "633 nm": 59, "650 nm": 59}, "permittivity_at_633_nm": {"ε1": -4.2, "ε2": 17}, "interband_ε2": {"0.5 eV": 12, "0.75 eV": 27, "1 eV": 24, "1.25 eV": 21, "1.5 eV": 25, "2 eV": 16, "3 eV": 7.7, "5 eV": 6.4}, "plasmonic_quality_−ε1/ε2_at_633_nm": 0.25, "colour_CIELAB": {"L*": 82, "a*": -2, "b*": 3, "C*": 3}, "sunlight_absorbed_by_an_opaque_piece_percent": 39, "daylight_through_a_10_nm_film_percent": 27, "width_of_hyperbolic_range_eV": 0.0, "absorption_of_a_small_sphere_in_water_um2_per_um3": {"400 to 700 nm": 23, "700 to 1350 nm": 5.7}, "mean_interband_ε2_from_800_to_2500_nm": 23}, "ground_state": {"method": "r²SCAN", "program": "dft", "energy_above_hull_meV_per_atom": 60, "magnetic_order": "none"}, "notes_on_the_results": {"notes": ["The free electrons' plasma energy is 5.08 eV (4.5 along a, 5.2 along b and 5.5 along c). The plasmon is given for light polarised along c, where the crystal conducts best. That polarisation's ε₁ first rises through zero at 3.35 eV, but with an ε₂ of 5.2 that is too damped to count as a plasmon. The lowest zero that is sharp, or has little loss, is the plasmon at 12.99 eV.", "Up to 8 eV, the mean ε₂ of the transitions between bands has local peaks of 30 at 0.8 eV and 26 at 1.4 eV. For light polarised along c, the ε₂ of the transitions between bands is already over 1 at 0.3 eV, the lowest energy that is looked at, so no onset is given. A clear window, in which it stays under 1 just above the plasmon, is looked for only where the plasmon lies under 5 eV.", "At 633 nm, by axis, ε is 6.4 + 19i along a, −9.3 + 18i along b and −9.7 + 14i along c. Depending on the polarisation, it reflects 48% along a, 64% along b and 65% along c, a contrast of 17 points.", "The absorption of a small sphere of it in water has no strong, clear peak between 0.5 and 5 eV, but rises to 75 μm² per μm³ by 5 eV. The sphere's plasmon needs ε₁ near −3.5 and a small ε₂.", "From 3.36 eV to 4.37 eV, ε₁ is negative for one polarisation and positive for another, and that is the widest of several such stretches. But to count as hyperbolic it has to be larger in size than ε₂ in both, and no such range is 0.05 eV wide. Within that stretch it comes nearest at 3.84 eV, where ε is −2.3 + 5.8i along a, 0.20 + 6.0i along b and 1.6 + 6.3i along c."]}, "run_times": {"this_property": ["r²SCAN single point with independent-particle optics (5 atoms, 600 k-points, 68 bands, k·p interpolation between the k-points): 69 s on 4 vCPUs (AMD EPYC)."]}}